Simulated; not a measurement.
{"formula": "TaRhGa", "space_group": "P6_3/mmc", "property": "optical response and colour of a metal", "method": {"name": "r²SCAN", "program": "dft", "known_error": "In our tests on 21 metals, its reflectance near 633 nm missed the measured one by 4 percentage points in the median, but by 19 to 28 in copper, TiN and AuAl₂, and in an earlier test by 38 in VN."}, "notes": ["The spectrum is that of independent particles, without local fields or spin–orbit coupling. The free electrons' damping isn't calculated, but taken as 0.1 eV. The transitions between bands are smeared by 0.1 eV, and their lifetimes, which would smooth peaks and dips, are left out.", "A reflectance is a flat surface's at normal incidence, and the colour is that of its mirror reflection in daylight. They and ε are means over polarisations. The film is free-standing and has that mean ε, and the sunlight is AM1.5G. The sphere is far smaller than the wavelength, and a value for a range is a mean over photon energy.", "The lowest plasmon is taken as the first energy at which ε₁ rises through zero with an ε₂ under 2, or under 5 if that zero is sharp. The strongest peak of energy loss can lie far higher. Over 8 eV ε₁ often grazes zero, so the plasmon can be many eV wide, and another zero could have counted. Its energy hasn't been tested against measurement."], "caution": "The crystal's structure or ground state is in some doubt; see the notes after the results.", "values": {"unscreened_plasma_energy_of_free_electrons_eV": 5.58, "least_unscreened_plasma_energy_over_polarisations_eV": 4.3, "polarisation_of_plasmon_and_onset": "along c", "lowest_plasmon_eV": 21.41, "interband_onset_eV": null, "reflectance_percent": {"450 nm": 58, "550 nm": 55, "633 nm": 57, "650 nm": 58}, "permittivity_at_633_nm": {"ε1": -4.3, "ε2": 21}, "interband_ε2": {"0.5 eV": 31, "0.75 eV": 15, "1 eV": 24, "1.25 eV": 46, "1.5 eV": 38, "2 eV": 19, "3 eV": 16, "5 eV": 10}, "plasmonic_quality_−ε1/ε2_at_633_nm": 0.21, "colour_CIELAB": {"L*": 79, "a*": 1, "b*": -1, "C*": 2}, "sunlight_absorbed_by_an_opaque_piece_percent": 39, "daylight_through_a_10_nm_film_percent": 22, "width_of_hyperbolic_range_eV": 0.0, "absorption_of_a_small_sphere_in_water_um2_per_um3": {"400 to 700 nm": 12, "700 to 1350 nm": 3.6}, "mean_interband_ε2_from_800_to_2500_nm": 30}, "structure": {"cell": {"a": 4.426, "c": 5.328}, "sites": [["Ta", "2a", 0, 0, 0], ["Rh", "2c", "1/3", "2/3", 0.25], ["Ga", "2d", "1/3", "2/3", 0.75]], "relaxed_in": "r²SCAN", "starting_structure": "a calculated one from the Alexandria database"}, "ground_state": {"method": "r²SCAN", "program": "dft", "energy_above_hull_meV_per_atom": 45, "magnetic_order": "none"}, "notes_on_the_results": {"notes": ["The free electrons' plasma energy is 5.58 eV (4.3 across c and 7.5 along c). The plasmon is given for light polarised along c, where the crystal conducts best. That polarisation's ε₁ first rises through zero at 4.16 eV, but with an ε₂ of 6.9 that is too damped to count as a plasmon. The lowest zero that is sharp, or has little loss, is the plasmon at 21.41 eV.", "Up to 8 eV, the mean ε₂ of the transitions between bands has local peaks of 46 at 1.3 eV and 12 at 6.0 eV. For light polarised along c, the ε₂ of the transitions between bands is already over 1 at 0.3 eV, the lowest energy that is looked at, so no onset is given. A clear window, in which it stays under 1 just above the plasmon, is looked for only where the plasmon lies under 5 eV.", "At 633 nm, by axis, ε is 3.2 + 17i across c and −19 + 27i along c. Depending on the polarisation, it reflects 49% across c and 73% along c, a contrast of 25 points by the unrounded values.", "The absorption of a small sphere of it in water has no strong, clear peak between 0.5 and 5 eV, but rises to 48 μm² per μm³ by 5 eV. The sphere's plasmon needs ε₁ near −3.5 and a small ε₂.", "From 1.74 eV to 2.85 eV, ε₁ is negative for one polarisation and positive for another, and that is the widest of several such stretches. But to count as hyperbolic it has to be larger in size than ε₂ in both, and no such range is 0.05 eV wide. Within that stretch it comes nearest at 2.16 eV, where ε is 7.4 + 18i across c and −14 + 23i along c.", "The remaining notes are on the crystal's structure and ground state.", "Another structure of this formula, one from OQMD in space group P-62m, lies 18 meV per atom below the crystal."]}, "run_times": {"this_property": ["r²SCAN single point with independent-particle optics (6 atoms, 800 k-points, 94 bands, k·p interpolation between the k-points): 59 s on 4 vCPUs (Intel Xeon)."]}}